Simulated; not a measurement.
{"formula": "SrAl2O4", "space_group": "P6_3", "property": "point defect", "of": {"defect": "Ti on Al's site", "site": ["Al", "6c", 0.0201, 0.3364, 0.7045]}, "method": {"name": "r²SCAN supercell at one k-point, searched from several starting structures in PBEsol, corrected for its size, and set against HSE06's band edges", "program": "VASP 6.6.1, with our DFT code for the band edges and the permittivity, and pydefect 0.10.1 for the correction"}, "notes": ["Charges from +1 to −1 were calculated, in a supercell of 126 atoms whose images lie 12.2 Å apart. There, at one mean-value k-point, away from Γ, VASP relaxed twelve defect structures with PBEsol, and then, with r²SCAN, the best at each charge that the defect held. A relaxation stops, often at its first step in the second functional, once it is predicted to gain under 4 meV more in the first or 8 meV in the second, and that gain is counted. One that runs out of steps may have up to 50 meV left. The size correction (after Kumagai and Oba) uses a static permittivity of 10.0 to 10.1 by axis. Of two sites it is on the one that is lowest at a charge of +1, by 0.04 eV in PBEsol. Its other charges were started only there, and on another site its levels may differ.", "Only the nearest neighbours are listed, so longer bonds may be left out.", "The remaining notes are on the crystal's structure and ground state.", "A real form can lie above another if it is made at high pressure or temperature. DFT can also misrank two forms, as r²SCAN puts rutile above anatase, and hcp Co above bcc.", "The gap in r²SCAN is typically 20 to 30% too narrow, by our tests."], "caution": "Some of these results are doubtful; see the notes after them.", "structure": {"cell": {"a": 8.905, "c": 8.401}, "sites": [["Sr", "2a", 0, 0, 0], ["Sr", "2b", "1/3", "2/3", 0.0163], ["Sr", "2b", "1/3", "2/3", 0.478], ["Al", "6c", 0.016, 0.3391, 0.3122], ["Al", "6c", 0.0201, 0.3364, 0.7045], ["O", "6c", 0.0935, 0.5514, 0.2397], ["O", "6c", 0.0948, 0.3677, 0.5079], ["O", "6c", 0.1113, 0.231, 0.2202], ["O", "6c", 0.2081, 0.418, 0.8214]], "relaxed_in": "r²SCAN", "starting_structure": "a calculated one from the Materials Project"}, "values": {"stable_charges": null, "transition_levels": null, "formation_energy_with_fermi_level_at_valence_band_top_eV": null, "formation_energy_with_fermi_level_in_mid_gap_eV": null}, "ground_state": {"method": "r²SCAN", "program": "our DFT code", "energy_above_hull_meV_per_atom": 7, "magnetic_order": "none"}, "notes_on_the_results": {"notes": ["The band edges are HSE06's, by our DFT code, 5.8 eV apart. Aligned by the mean electrostatic potential, HSE06's valence-band top lies 0.81 eV below r²SCAN's, and its conduction-band bottom 0.21 eV above r²SCAN's, whose gap is 4.80 eV with the supercell's settings. Unless it is said below, a deep level stays put while those edges move, so its depth changes by that edge's shift.", "The defect's levels aren't settled, since at a charge of 0 a run didn't finish or didn't settle.", "The study goes on without counting those runs of the defect, so none of the numbers below is settled. As the Fermi level rises through the gap, the defect's charge goes from +1 to 0, then −1. (+1/0) lies 4.83 eV above the valence-band top and 1.00 eV below the conduction-band bottom. (0/−1) lies 5.77 eV above the valence-band top and 0.06 eV below the conduction-band bottom. A missing state could only deepen the donor level.", "At a charge of +1, it has 4 O at 1.80 to 1.83 Å, where Al had 4 O at 1.76 Å. At a charge of 0, with one unpaired electron and 94% of the atoms' spin on one Ti, it has 4 O at 1.91 Å, where Al had 4 O at 1.76 Å. At a charge of −1, it has 4 O at 1.92 to 1.99 Å, where Al had 4 O at 1.76 Å, and 2 O atoms have moved 0.6 to 0.7 Å off their sites.", "Formation energy, not settled: −0.38 eV with the Fermi level in mid-gap (−3.30 eV at the valence-band top and 1.48 eV at the conduction-band bottom), under the conditions of growth that favour the defect most, with chemical potentials, counted from the elements at 0 K, of −0.44 eV for Ti and −0.57 eV for Al, in equilibrium with solid Sr₃Al₄O₉ (structure by analogy), solid Sr₂Al₆O₁₁ from the Materials Project, solid Ti₃Al₂O from Alexandria and solid SrTiO₃ from the Materials Project. Where the energy is below zero, the defect would form until it had moved the Fermi level.", "At a charge of 0 the defect can capture a hole from the valence-band top, which frees 4.83 eV. Its luminescence isn't settled, since its levels aren't, so these numbers are only for information. The atoms then move, by 4.5 amu^½ Å in mass-weighted distance, and give 1.82 eV to phonons, so the emission peaks at 3.02 eV. Of that relaxation, 0.43 eV is the correction for the cell's size, mostly for the ions' polarisation beyond it. The motion and its forces are only those within the cell. By the forces that set off that motion, the phonons' mean energy is 66 meV, and so the Huang–Rhys factor is 28. That makes the band 0.81 eV wide at half its height in the cold, and 0.88 eV at 300 K. The two states' parabolas cross 1.3 eV up, which is the classical barrier to capture without light. Any error in HSE06's gap passes into these energies.", "At a charge of 0 at least one starting structure didn't settle, or rearranged the whole cell, and is left out. Where Ti has a partly filled d or f shell, its levels are less sure, since r²SCAN misplaces such a shell.", "The remaining notes are on the crystal's structure and ground state.", "The crystal lies 7 meV per atom above another structure of this formula, a measured one (COD 2002284) in space group P2_1."], "on_the_method": {"known_error": "Twenty donors' levels were 0.15 eV from measured ones on average, but the seven deeper than 0.1 eV were 0.4 off and the worst 1.4; formation energies were 0.5 eV off for Schottky and Frenkel pairs, nearly all in halides, and a like calculation of neutral oxygen vacancies was 0.8 eV off."}}, "run_times": {"this_property": ["Our DFT code, r²SCAN single point (42 atoms, 3×3×3 k-mesh): 24 s on 4 vCPUs (AMD EPYC).", "Our DFT code, HSE06 single point (42 atoms, 3×3×3 k-mesh): 2.6 min on 16 vCPUs (AMD EPYC).", "Our DFT code, r²SCAN single point with band energies (42 atoms, 4×4×4 k-mesh, bands at 4 k-points): 15 s on 16 vCPUs (AMD EPYC).", "Our DFT code, r²SCAN DFPT Γ-point phonons, permittivity and Born charges with their ground state (42 atoms, 3×3×3 k-mesh, further k-points of its own for the field's response): 3.4 min on 16 vCPUs (AMD EPYC).", "pydefect, finite-size charge corrections, 13 runs: 2 to 3 s each on 4 vCPUs (AMD EPYC), summing to 33 s.", "Its runs, timed or not, include those on the perfect crystal, and any on an element, but not those behind its hull of competing phases."]}}